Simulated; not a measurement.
{"formula": "BiMgVO5", "space_group": "P2_1/c", "property": "point defect", "of": {"defect": "Bi vacancy"}, "method": {"name": "r²SCAN supercell at one k-point, searched from several starting structures in PBEsol, corrected for its size, and set against HSE06's band edges", "program": "VASP 6.6.1, with our DFT code for the band edges and the permittivity, and pydefect 0.10.1 for the correction"}, "notes": ["Charges from +3 to −3 were calculated, in a supercell of 96 atoms whose images lie 10.4 Å apart. There, at one mean-value k-point, away from Γ, VASP relaxed 58 defect structures with PBEsol, and then, with r²SCAN, the best at each charge that the defect held. A relaxation stops, often at its first step in the second functional, once it is predicted to gain under 4 meV more in the first or 8 meV in the second, and that gain is counted. One that runs out of steps may have up to 50 meV left. The size correction (after Kumagai and Oba) uses a static permittivity of 9 to 22 by axis.", "The remaining notes are on the crystal's structure and ground state.", "With spin–orbit coupling a gap in r²SCAN is usually too narrow, so it needn't be nearer the real one than the gap without."], "caution": "Some of these results are doubtful; see the notes after them.", "structure": {"cell": {"a": 5.31, "b": 11.605, "c": 7.847, "beta": 113.03}, "sites": [["Bi", "4e", 0.0656, 0.0947, 0.1796], ["Mg", "4e", 0.4491, 0.079, 0.8236], ["V", "4e", 0.1897, 0.6492, 0.9732], ["O", "4e", 0.1493, 0.1729, 0.6311], ["O", "4e", 0.2373, 0.0261, 0.9837], ["O", "4e", 0.2569, 0.5731, 0.1741], ["O", "4e", 0.2958, 0.5699, 0.8261], ["O", "4e", 0.3261, 0.7145, 0.5155]], "relaxed_in": "r²SCAN", "starting_structure": "a calculated one from the Materials Project"}, "values": {"host_band_gap_eV": 4.4, "stable_charges": [2, 1, 0, -2, -3], "further_charges_may_be_stable": true, "transition_levels": [{"charges": "+2/+1", "above_valence_band_eV": 0.95, "below_conduction_band_eV": 3.44}, {"charges": "+1/0", "above_valence_band_eV": 1.2, "below_conduction_band_eV": 3.2}, {"charges": "0/-2", "above_valence_band_eV": 1.54, "below_conduction_band_eV": 2.86}, {"charges": "-2/-3", "above_valence_band_eV": 1.88, "below_conduction_band_eV": 2.52}], "formation_energy_with_fermi_level_at_valence_band_top_eV": {"+3": 3.1, "+2": 2.94, "+1": 3.9, "0": 5.1, "-1": 6.66, "-2": 8.17, "-3": 10.05}, "formation_energy_with_fermi_level_in_mid_gap_eV": 3.45, "growth_for_these_energies": {"favours_the_defect": "most", "chemical_potentials_from_elements_at_0_K_eV": {"Bi": -1.91}, "in_equilibrium_with": ["O₂ gas at 1000 K and 1 bar", "solid BiVO₄ from the Materials Project", "solid Mg₃V₂O₈ from the Materials Project"]}, "opposite_growth": {"chemical_potentials_from_elements_at_0_K_eV": {"Bi": 0.0}, "in_equilibrium_with": ["elemental Bi"], "adds_to_formation_energy_eV": 1.91}, "unpaired_electrons": {"+2": 1, "+1": 2, "0": 1, "-2": 1, "-3": 0}, "capture_of_a_carrier": {"charge_before": -2, "captures": "electron", "zero_phonon_line_eV": 2.52, "relaxation_energy_eV": 0.92, "mean_phonon_energy_meV": 52, "huang_rhys_factor": 17.8, "classical_barrier_to_nonradiative_capture_eV": 0.7, "emission_peak_if_radiative_eV": 1.6, "emission_width_at_300_K_eV": 0.59}}, "ground_state": {"method": "r²SCAN", "program": "our DFT code", "energy_above_hull_meV_per_atom": 0, "magnetic_order": "none"}, "notes_on_the_results": {"notes": ["Aligned by the mean electrostatic potential, HSE06's valence-band top lies 0.50 eV below r²SCAN's, and its conduction-band bottom 0.45 eV above r²SCAN's, whose gap is 3.44 eV with the supercell's settings. These values leave out spin–orbit coupling, which narrows the ground state's gap by 0.11 eV. Unless it is said below, a deep level stays put while those edges move, so its depth changes by that edge's shift.", "The level (0/−2) takes more than one electron at once, but there the charge −1 lies 0.02 eV higher, so near that a negative U isn't shown.", "At a charge of −3, its 5 nearest O (at first 2.14 to 2.47 Å away) move by 0.1 to 0.4 Å outwards. At a charge of −2, with one unpaired electron and 81% of the atoms' spin on two O, its 5 nearest O (at first 2.14 to 2.47 Å away) move by 0.1 to 0.4 Å outwards. At a charge of 0, with one unpaired electron and 87% of the atoms' spin on two O, one O atom nearby moves 1.4 Å, and then has 1 O at 1.37 Å. At a charge of +1, with two unpaired electrons and 94% of the atoms' spin on two O, one O atom nearby moves 1.1 Å towards the site, and then has 1 O at 1.23 Å, while one other O atom moves 1.1 Å towards the site. At a charge of +2, with one unpaired electron and 73% of the atoms' spin on two O, one O atom nearby moves 2.7 Å towards the site, and then has 1 V at 1.66 Å, while one other O atom moves 2.5 Å, and 3 atoms have between them formed 2 O–O bonds of 1.34 to 1.38 Å.", "At a charge of −1 it or the atoms near it can rearrange, but the best such structure that was found misses being stable by 0.02 eV where it comes nearest: one O atom nearby moves 1.0 Å, and then has 1 O at 1.54 Å.", "At a charge of −2 the defect can capture an electron from the conduction-band bottom, which frees 2.52 eV. The atoms then move, by 3.4 amu^½ Å in mass-weighted distance, and give 0.92 eV to phonons, so the emission peaks at 1.60 eV. Of that relaxation, 0.28 eV is the correction for the cell's size, mostly for the ions' polarisation beyond it. The motion and its forces are only those within the cell. By the forces that set off that motion, the phonons' mean energy is 52 meV, and so the Huang–Rhys factor is 18. That makes the band 0.51 eV wide at half its height in the cold, and 0.59 eV at 300 K. The two states' parabolas cross 0.70 eV up, which is the classical barrier to capture without light. Any error in HSE06's gap passes into these energies. Stiff modes rule the phonons' mean energy, so the Huang–Rhys factor is a lower bound. The electron is taken from its band's edge, though by this method it first traps itself in this crystal, by 0.79 eV, which would lower the zero-phonon line by as much. In our tests in GaN, this method's emission peaks were 0.15 to 0.9 eV too low.", "At a charge of +3 at least one starting structure didn't settle, or rearranged the whole cell, and is left out. At a charge of −1 or above, the vacancy's holes can bond the anions around it in many ways. So further starting structures brought those anions together, or moved one towards the empty site. The most promising new structures, if any, were also relaxed in r²SCAN, and count where it finds them clearly lower. A still lower one isn't ruled out.", "O₂ is taken as no richer than at 1000 K and 1 bar, and all else is at 0 K. With the Fermi level less than 1.05 eV below the conduction-band bottom its energy is below zero, so it would form until it had pushed the Fermi level back.", "The size correction reaches 1.9 eV, so the energy at a charge of −3 is less sure. Each charge's spin was chosen at a k-point that splits degenerate levels, and in PBEsol unless another came close there, so a higher one may be the true one. Only the nearest neighbours are listed, so longer bonds may be left out. In such a compound of Bi and V, HSE06's gap may be too wide as well as too narrow, and the levels' depths err with it. The edges' error also passes into the formation energies of charged states, and of those with a shallow or localised carrier.", "The remaining notes are on the crystal's structure and ground state.", "Learned potentials relaxed some other structures of this formula and put them higher, and DFT didn't calculate them, so one may still be lower.", "The ground state's band edges weren't searched for again with spin–orbit coupling, so its gap with that may be too wide.", "Without spin–orbit coupling, a wide gap in r²SCAN of an oxide of Bi is typically within about 10% of the measured edge of absorption."], "on_the_method": {"known_error": "This sort of defect wasn't checked systematically, but donors' levels deeper than 0.1 eV were 0.4 eV from measured ones on average, and anion vacancies' 0.6 eV; formation energies were 0.5 eV off for Schottky and Frenkel pairs, nearly all in halides, and a like calculation of neutral oxygen vacancies was 0.8 eV off."}}, "run_times": {"this_property": ["Our DFT code, r²SCAN single point (32 atoms, 24 k-points): 20 s on 4 vCPUs (AMD EPYC).", "Our DFT code, HSE06 single point with band energies (32 atoms, 12 k-points, bands at 5 k-points): 3.6 min on 16 vCPUs (AMD EPYC).", "Our DFT code, r²SCAN single point with band energies (32 atoms, 48 k-points, bands at 4 k-points): 12 s on 16 vCPUs (AMD EPYC).", "Our DFT code, r²SCAN DFPT Γ-point phonons, permittivity and Born charges with their ground state (32 atoms, 24 k-points, further k-points of its own for the field's response): 99 s on 16 vCPUs (AMD EPYC).", "pydefect, finite-size charge corrections, 62 runs: 2 to 4 s each on 4 vCPUs, summing to 2.8 min.", "Its runs, timed or not, include those on the perfect crystal, and any on an element, but not those behind its hull of competing phases."]}}